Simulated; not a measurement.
{"material": "monolayer antimonene on VS₂", "family": "contacts to monolayer semiconductors", "design": {"channel": "antimonene", "contact": "VS2", "face": null}, "system": "monolayer antimonene on VS₂", "channel": "antimonene", "contact": "VS₂", "contact_structure": "1T", "contact_face": "(0001)", "method": "One unstrained sheet on a slab of the contact, relaxed in r²SCAN+rVV10 by our DFT code, with 0.1 eV of Gaussian smearing, from a structure that the learned potential PET-MAD had chosen and relaxed. The free sheet's HSE06 band edges, with spin–orbit shifts from r²SCAN in VASP, are placed by the electrostatic potential at the sheet's innermost atoms. The values are the cells' weighted mean.", "check_against_measurements": {"summary": "Against published spectra of 18 monolayers on clean conductors (such as those of Bruix et al.), hole barriers were 0.20 eV off (root mean square, and 0.64 at worst), and the change from one channel to another 0.13 eV off, while three monolayer transistors' electron barriers (Xing et al. and Liu et al.) were 0.16 to 0.63 eV under the calculated ones. The change from one contact to another is much less sure: in those spectra it was 0.23 eV off, no better than predicting no change (0.20), and in devices, mostly of thicker flakes that were calculated as one sheet, it was 0.34 eV off against 0.42, a gain that rests on one laboratory's series, with only 5 of 14 large calculated changes measured at half their size or more. One more measured contact gave no result, as its relaxation didn't settle. A later comparison, with one spectrum each of MoSSe, WSSe, PtTe₂, phosphorene, arsenene and PbI₂ (such as that of Sakano et al.), was worse: their hole barriers were 0.38 eV off (0.73 for phosphorene), and a change of channel 0.41 eV, against 0.73 for predicting none. Beyond those, only the dichalcogenides of Mo and W, PtSe₂, InSe and GaSe were compared. The other properties, the metallic compounds and most of the other contacts weren't.", "properties": {"electron barrier": {"bar": "missed, with an error of 0.23 eV in a change of contact in spectra, against 0.20 for predicting no change, though it met the bar in devices and, over all the spectra, for a change of channel", "least_change_taken_as_resolved": "0.45 eV"}, "hole barrier": {"bar": "missed, with an error of 0.23 eV in a change of contact in spectra, against 0.20 for predicting no change, though it met the bar in devices and, over all the spectra, for a change of channel", "least_change_taken_as_resolved": "0.45 eV"}}, "failed": {"a barrier's change between two contacts, against spectra": "an error in a change of 0.23 eV, against a bar of 0.40 and 0.20 for predicting no change, though it beat that against devices"}}, "limits": "This is an ideal, clean and static contact to an undoped sheet, unlike a metal that is evaporated straight onto one. The free sheet's edges are moved rigidly, which leaves out the contact's screening of the gap and the mixing of their states. Barriers read from transistors can be far lower. Only pure Fe, Co and Ni have spin, and no charge density wave is looked for, though a contact's free top layer can relax into one. The sheet can shift one thin slab's work function by up to about 0.3 eV.", "definitions": "The electron barrier is the sheet's conduction edge less the Fermi level, and the hole barrier the Fermi level less its valence edge. The spacing is between the two facing planes of atoms. The work of separation parts the two without letting either relax.", "free_sheet": {"structure": "buckled honeycomb", "lattice_A": [4.071, 4.071], "ionisation_energy_eV": 4.9, "electron_affinity_eV": 3.431}, "values": {"electron_barrier_eV": 1.427, "hole_barrier_eV": 0.042, "work_function_of_slab_underside_eV": 5.669, "vacuum_level_change_on_adding_sheet_eV": -0.808, "rigid_work_of_separation_J_per_m2": 0.308, "spacing_between_outer_planes_A": 3.228}, "cells": [{"contact_thickness": "2 layers", "contact_strains": [-0.0234, -0.0234], "area_A2": 100.45, "weight": 0.204, "values": {"electron_barrier_eV": 1.328, "hole_barrier_eV": 0.141, "work_function_of_slab_underside_eV": 5.604, "vacuum_level_change_on_adding_sheet_eV": -0.845, "rigid_work_of_separation_J_per_m2": 0.305, "spacing_between_outer_planes_A": 3.249}, "largest_force_eV_per_A": 0.01, "structure_from_learned_potential": {"cell_A": [[-2.035, 10.576, 0.0], [-8.141, -7.051, 0.0], [0.0, 0.0, 27.963]], "symbols": ["Sb", "Sb", "Sb", "Sb", "Sb", "Sb", "Sb", "Sb", "Sb", "Sb", "Sb", "Sb", "Sb", "Sb", "S", "S", "S", "S", "S", "S", "S", "S", "S", "S", "S", "S", "V", "V", "V", "V", "V", "V", "V", "V", "V", "V", "V", "V", "S", "S", "S", "S", "S", "S", "S", "S", "S", "S", "S", "S", "S", "S", "S", "S", "S", "S", "S", "S", "S", "S", "S", "S", "V", "V", "V", "V", "V", "V", "V", "V", "V", "V", "V", "V", "S", "S", "S", "S", "S", "S", "S", "S", "S", "S", "S", "S"], "positions_A": [[-7.122, -4.102, 19.327], [-5.052, -2.912, 20.926], [-9.155, -0.546, 19.291], [-7.107, 0.582, 20.962], [-5.063, -0.551, 19.289], [-3.042, 0.619, 20.959], [-7.108, 2.913, 19.287], [-5.107, 4.118, 20.963], [-1.046, -0.591, 19.285], [1.018, 0.56, 20.923], [-3.088, 2.956, 19.287], [-1.047, 4.142, 20.927], [-5.06, 6.452, 19.289], [-3.052, 7.65, 20.956], [0.025, 0.028, 16.059], [-1.025, 5.269, 16.059], [-2.016, 2.35, 16.066], [-3.058, -0.573, 16.095], [-4.104, -3.495, 16.059], [-3.058, 7.651, 16.093], [-4.078, 4.713, 16.096], [-5.094, 1.775, 16.116], [-6.135, -1.178, 16.064], [-7.129, -4.1, 15.999], [-7.13, 4.154, 16.065], [-8.144, 1.186, 16.094], [-1.689, 0.568, 14.602], [-2.728, 5.882, 14.613], [-3.733, 2.931, 14.626], [-4.771, 0.018, 14.624], [-5.788, -2.903, 14.543], [-2.718, -2.328, 14.612], [-5.75, 5.326, 14.601], [-6.774, 2.375, 14.624], [-7.839, -0.569, 14.599], [-0.696, 3.513, 14.544], [-6.762, -5.86, 14.544], [-1.69, 8.82, 14.612], [-1.354, -1.17, 13.13], [-2.403, 4.123, 13.122], [-3.401, 1.184, 13.147], [-4.405, -1.728, 13.121], [-5.412, -4.682, 13.092], [-4.41, 6.486, 13.129], [-5.425, 3.538, 13.146], [-6.452, 0.608, 13.145], [-7.482, -2.323, 13.092], [-0.35, 1.756, 13.093], [-8.471, 2.933, 13.121], [-1.372, 7.062, 13.129], [0.0, 0.0, 9.954], [-1.018, 5.288, 9.954], [-2.035, 2.35, 9.954], [-3.053, -0.588, 9.954], [-4.071, -3.525, 9.954], [-3.053, 7.638, 9.954], [-4.071, 4.7, 9.954], [-5.088, 1.763, 9.954], [-6.106, -1.175, 9.954], [-7.124, -4.113, 9.954], [-7.124, 4.113, 9.954], [-8.141, 1.175, 9.954], [-1.696, 0.588, 8.479], [-2.714, 5.875, 8.479], [-3.731, 2.938, 8.479], [-4.749, 0.0, 8.479], [-5.767, -2.938, 8.479], [-2.714, -2.35, 8.479], [-5.767, 5.288, 8.479], [-6.784, 2.35, 8.479], [-7.802, -0.588, 8.479], [-0.678, 3.525, 8.479], [-6.784, -5.875, 8.479], [-1.696, 8.813, 8.479], [-1.357, -1.175, 7.0], [-2.374, 4.113, 7.0], [-3.392, 1.175, 7.0], [-4.41, -1.763, 7.0], [-5.428, -4.7, 7.0], [-4.41, 6.463, 7.0], [-5.428, 3.525, 7.0], [-6.445, 0.588, 7.0], [-7.463, -2.35, 7.0], [-0.339, 1.763, 7.0], [-8.48, 2.938, 7.0], [-1.357, 7.05, 7.0]]}, "structure_after_dft": {"cell_A": [[-2.035, 10.576, 0.0], [-8.141, -7.051, 0.0], [0.0, 0.0, 27.963]], "symbols": ["Sb", "Sb", "Sb", "Sb", "Sb", "Sb", "Sb", "Sb", "Sb", "Sb", "Sb", "Sb", "Sb", "Sb", "S", "S", "S", "S", "S", "S", "S", "S", "S", "S", "S", "S", "V", "V", "V", "V", "V", "V", "V", "V", "V", "V", "V", "V", "S", "S", "S", "S", "S", "S", "S", "S", "S", "S", "S", "S", "S", "S", "S", "S", "S", "S", "S", "S", "S", "S", "S", "S", "V", "V", "V", "V", "V", "V", "V", "V", "V", "V", "V", "V", "S", "S", "S", "S", "S", "S", "S", "S", "S", "S", "S", "S"], "positions_A": [[-7.127, -4.109, 19.283], [-5.056, -2.925, 20.852], [-9.163, -0.547, 19.24], [-7.115, 0.574, 20.882], [-5.069, -0.564, 19.246], [-3.047, 0.611, 20.883], [-7.122, 2.913, 19.246], [-5.113, 4.115, 20.883], [-1.052, -0.602, 19.241], [1.004, 0.556, 20.852], [-3.086, 2.951, 19.246], [-1.047, 4.143, 20.851], [-5.061, 6.449, 19.241], [-3.056, 7.642, 20.889], [0.025, 0.02, 15.988], [-1.023, 5.266, 15.987], [-2.018, 2.339, 15.989], [-3.059, -0.577, 16.024], [-4.098, -3.5, 15.988], [-3.056, 7.646, 16.031], [-4.074, 4.704, 16.024], [-5.091, 1.77, 16.04], [-6.134, -1.175, 15.989], [-7.126, -4.105, 15.923], [-7.12, 4.147, 15.99], [-8.14, 1.184, 16.024], [-1.684, 0.547, 14.529], [-2.729, 5.876, 14.55], [-3.726, 2.917, 14.541], [-4.78, 0.016, 14.541], [-5.793, -2.895, 14.484], [-2.716, -2.328, 14.55], [-5.734, 5.332, 14.529], [-6.766, 2.379, 14.541], [-7.854, -0.568, 14.529], [-0.699, 3.495, 14.484], [-6.744, -5.864, 14.485], [-1.686, 8.814, 14.55], [-1.353, -1.182, 13.056], [-2.398, 4.118, 13.05], [-3.398, 1.174, 13.067], [-4.403, -1.735, 13.05], [-5.408, -4.684, 13.027], [-4.403, 6.484, 13.056], [-5.42, 3.534, 13.067], [-6.454, 0.604, 13.067], [-7.483, -2.328, 13.027], [-0.345, 1.747, 13.027], [-8.471, 2.928, 13.05], [-1.376, 7.06, 13.056], [0.0, 0.0, 10.047], [-1.018, 5.288, 10.047], [-2.035, 2.35, 10.047], [-3.053, -0.588, 10.047], [-4.071, -3.525, 10.047], [-3.053, 7.638, 10.047], [-4.071, 4.7, 10.047], [-5.088, 1.763, 10.047], [-6.106, -1.175, 10.047], [-7.124, -4.113, 10.047], [-7.124, 4.113, 10.047], [-8.141, 1.175, 10.047], [-1.696, 0.588, 8.579], [-2.714, 5.875, 8.579], [-3.731, 2.938, 8.579], [-4.749, 0.0, 8.579], [-5.767, -2.938, 8.579], [-2.714, -2.35, 8.579], [-5.767, 5.288, 8.579], [-6.784, 2.35, 8.579], [-7.802, -0.588, 8.579], [-0.678, 3.525, 8.579], [-6.784, -5.875, 8.579], [-1.696, 8.813, 8.579], [-1.357, -1.175, 7.097], [-2.374, 4.113, 7.097], [-3.392, 1.175, 7.097], [-4.41, -1.763, 7.097], [-5.428, -4.7, 7.097], [-4.41, 6.463, 7.097], [-5.428, 3.525, 7.097], [-6.445, 0.588, 7.097], [-7.463, -2.35, 7.097], [-0.339, 1.763, 7.097], [-8.48, 2.938, 7.097], [-1.357, 7.05, 7.097]]}}, {"contact_thickness": "2 layers", "contact_strains": [0.006, 0.006], "area_A2": 186.55, "weight": 0.796, "values": {"electron_barrier_eV": 1.452, "hole_barrier_eV": 0.017, "work_function_of_slab_underside_eV": 5.685, "vacuum_level_change_on_adding_sheet_eV": -0.798, "rigid_work_of_separation_J_per_m2": 0.309, "spacing_between_outer_planes_A": 3.223}, "largest_force_eV_per_A": 0.03, "structure_from_learned_potential": {"cell_A": [[-4.071, 14.101, 0.0], [-10.177, -10.576, 0.0], [0.0, 0.0, 27.805]], "symbols": ["Sb", "Sb", "Sb", "Sb", "Sb", "Sb", "Sb", "Sb", "Sb", "Sb", "Sb", "Sb", "Sb", "Sb", "Sb", "Sb", "Sb", "Sb", "Sb", "Sb", "Sb", "Sb", "Sb", "Sb", "Sb", "Sb", "S", "S", "S", "S", "S", "S", "S", "S", "S", "S", "S", "S", "S", "S", "S", "S", "S", "S", "S", "S", "S", "V", "V", "V", "V", "V", "V", "V", "V", "V", "V", "V", "V", "V", "V", "V", "V", "V", "V", "V", "V", "V", "S", "S", "S", "S", "S", "S", "S", "S", "S", "S", "S", "S", "S", "S", "S", "S", "S", "S", "S", "S", "S", "S", "S", "S", "S", "S", "S", "S", "S", "S", "S", "S", "S", "S", "S", "S", "S", "S", "S", "S", "S", "S", "V", "V", "V", "V", "V", "V", "V", "V", "V", "V", "V", "V", "V", "V", "V", "V", "V", "V", "V", "V", "V", "S", "S", "S", "S", "S", "S", "S", "S", "S", "S", "S", "S", "S", "S", "S", "S", "S", "S", "S", "S", "S"], "positions_A": [[-17.074, -0.638, 19.024], [-15.066, 0.556, 20.693], [-19.142, 2.885, 18.967], [-17.117, 4.059, 20.629], [-21.118, 6.402, 18.963], [-19.162, 7.583, 20.708], [-15.111, 2.851, 18.963], [-13.041, 4.062, 20.547], [-17.118, 6.453, 19.04], [-15.086, 7.58, 20.734], [-19.103, 9.956, 19.087], [-17.114, 11.119, 20.805], [-13.112, 6.464, 18.965], [-11.005, 7.59, 20.572], [-15.104, 9.954, 19.115], [-13.024, 11.107, 20.732], [-17.108, 13.415, 19.077], [-15.065, 14.631, 20.693], [-8.91, 6.457, 18.956], [-6.928, 7.602, 20.698], [-11.03, 9.989, 18.991], [-8.963, 11.124, 20.632], [-13.058, 13.42, 19.03], [-10.996, 14.633, 20.622], [-15.076, 16.913, 18.941], [-13.034, 18.157, 20.542], [0.041, 0.04, 15.811], [-1.422, 2.859, 15.876], [-3.185, 0.191, 15.918], [-4.951, -2.529, 15.919], [-6.69, -5.246, 15.816], [-8.401, -7.898, 15.735], [-2.913, 5.709, 15.95], [-4.676, 3.04, 15.913], [-6.424, 0.362, 15.912], [-8.146, -2.351, 15.917], [-9.863, -5.055, 15.89], [-4.379, 8.576, 15.944], [-6.157, 5.877, 15.874], [-7.905, 3.227, 15.798], [-9.615, 0.556, 15.863], [-11.338, -2.159, 15.948], [-5.806, 11.435, 15.914], [-7.589, 8.708, 15.866], [-9.341, 6.032, 15.722], [-11.052, 3.408, 15.719], [-12.784, 0.727, 15.876], [-1.58, 1.011, 14.422], [-3.009, 3.873, 14.48], [-4.75, 1.178, 14.472], [-6.494, -1.498, 14.473], [-8.245, -4.168, 14.435], [-9.997, -6.864, 14.39], [-4.457, 6.723, 14.495], [-6.189, 4.028, 14.422], [-7.93, 1.335, 14.411], [-9.698, -1.335, 14.477], [-11.443, -4.015, 14.501], [-5.917, 9.579, 14.472], [-7.653, 6.899, 14.372], [-9.393, 4.198, 14.259], [-11.154, 1.512, 14.37], [-12.898, -1.17, 14.496], [-3.309, -1.667, 14.476], [-5.043, -4.329, 14.42], [-6.788, -7.018, 14.276], [-12.624, 4.371, 14.272], [-4.193, 12.256, 14.426], [-1.674, -0.838, 13.003], [-3.123, 2.038, 13.019], [-4.85, -0.661, 13.035], [-6.597, -3.324, 13.004], [-8.369, -5.989, 12.932], [-10.132, -8.702, 12.927], [-4.537, 4.893, 13.026], [-6.281, 2.18, 12.996], [-8.048, -0.518, 13.014], [-9.814, -3.171, 13.031], [-1.389, 4.74, 13.018], [-5.972, 7.746, 13.008], [-7.706, 5.051, 12.918], [-9.488, 2.313, 12.914], [-11.256, -0.367, 13.01], [-2.813, 7.564, 13.058], [-3.379, -3.501, 13.018], [-9.181, 7.939, 12.923], [-10.96, 5.22, 12.846], [-12.726, 2.488, 12.923], [-4.266, 10.397, 13.026], [0.0, 0.0, 9.891], [-1.454, 2.854, 9.891], [-3.198, 0.168, 9.891], [-4.943, -2.518, 9.891], [-6.688, -5.204, 9.891], [-8.432, -7.89, 9.891], [-2.908, 5.708, 9.891], [-4.652, 3.022, 9.891], [-6.397, 0.336, 9.891], [-8.141, -2.35, 9.891], [-9.886, -5.036, 9.891], [-4.361, 8.561, 9.891], [-6.106, 5.875, 9.891], [-7.85, 3.19, 9.891], [-9.595, 0.504, 9.891], [-11.34, -2.182, 9.891], [-5.815, 11.415, 9.891], [-7.56, 8.729, 9.891], [-9.304, 6.043, 9.891], [-11.049, 3.357, 9.891], [-12.793, 0.672, 9.891], [-1.551, 1.007, 8.448], [-3.004, 3.861, 8.448], [-4.749, 1.175, 8.448], [-6.494, -1.511, 8.448], [-8.238, -4.197, 8.448], [-9.983, -6.883, 8.448], [-4.458, 6.715, 8.448], [-6.203, 4.029, 8.448], [-7.947, 1.343, 8.448], [-9.692, -1.343, 8.448], [-11.436, -4.029, 8.448], [-5.912, 9.569, 8.448], [-7.657, 6.883, 8.448], [-9.401, 4.197, 8.448], [-11.146, 1.511, 8.448], [-12.89, -1.175, 8.448], [-3.295, -1.679, 8.448], [-5.04, -4.365, 8.448], [-6.784, -7.05, 8.448], [-12.6, 4.365, 8.448], [-4.168, 12.254, 8.448], [-1.648, -0.839, 7.0], [-3.101, 2.014, 7.0], [-4.846, -0.672, 7.0], [-6.59, -3.357, 7.0], [-8.335, -6.043, 7.0], [-10.08, -8.729, 7.0], [-4.555, 4.868, 7.0], [-6.3, 2.182, 7.0], [-8.044, -0.504, 7.0], [-9.789, -3.19, 7.0], [-1.357, 4.7, 7.0], [-6.009, 7.722, 7.0], [-7.754, 5.036, 7.0], [-9.498, 2.35, 7.0], [-11.243, -0.336, 7.0], [-2.811, 7.554, 7.0], [-3.392, -3.525, 7.0], [-9.207, 7.89, 7.0], [-10.952, 5.204, 7.0], [-12.696, 2.518, 7.0], [-4.264, 10.408, 7.0]]}, "structure_after_dft": {"cell_A": [[-4.071, 14.101, 0.0], [-10.177, -10.576, 0.0], [0.0, 0.0, 27.805]], "symbols": ["Sb", "Sb", "Sb", "Sb", "Sb", "Sb", "Sb", "Sb", "Sb", "Sb", "Sb", "Sb", "Sb", "Sb", "Sb", "Sb", "Sb", "Sb", "Sb", "Sb", "Sb", "Sb", "Sb", "Sb", "Sb", "Sb", "S", "S", "S", "S", "S", "S", "S", "S", "S", "S", "S", "S", "S", "S", "S", "S", "S", "S", "S", "S", "S", "V", "V", "V", "V", "V", "V", "V", "V", "V", "V", "V", "V", "V", "V", "V", "V", "V", "V", "V", "V", "V", "S", "S", "S", "S", "S", "S", "S", "S", "S", "S", "S", "S", "S", "S", "S", "S", "S", "S", "S", "S", "S", "S", "S", "S", "S", "S", "S", "S", "S", "S", "S", "S", "S", "S", "S", "S", "S", "S", "S", "S", "S", "S", "V", "V", "V", "V", "V", "V", "V", "V", "V", "V", "V", "V", "V", "V", "V", "V", "V", "V", "V", "V", "V", "S", "S", "S", "S", "S", "S", "S", "S", "S", "S", "S", "S", "S", "S", "S", "S", "S", "S", "S", "S", "S"], "positions_A": [[-17.104, -0.619, 19.071], [-15.07, 0.532, 20.71], [-19.132, 2.88, 19.048], [-17.132, 4.071, 20.7], [-21.142, 6.376, 18.938], [-19.181, 7.581, 20.633], [-15.132, 2.862, 19.06], [-13.054, 4.057, 20.61], [-17.117, 6.405, 19.056], [-15.109, 7.613, 20.686], [-19.141, 9.94, 19.021], [-17.123, 11.106, 20.671], [-13.098, 6.438, 19.036], [-11.023, 7.604, 20.614], [-15.096, 9.942, 19.032], [-13.062, 11.116, 20.662], [-17.16, 13.442, 19.027], [-15.082, 14.605, 20.601], [-8.948, 6.454, 19.03], [-6.909, 7.59, 20.671], [-11.012, 9.982, 19.031], [-8.978, 11.117, 20.684], [-13.041, 13.426, 18.987], [-11.028, 14.637, 20.613], [-15.116, 16.95, 18.975], [-13.031, 18.127, 20.528], [0.002, -0.032, 15.756], [-1.388, 2.921, 15.834], [-3.166, 0.256, 15.922], [-4.908, -2.492, 15.859], [-6.627, -5.258, 15.762], [-8.367, -7.955, 15.728], [-2.872, 5.761, 15.855], [-4.624, 3.023, 15.852], [-6.39, 0.289, 15.872], [-8.177, -2.417, 15.83], [-9.87, -5.066, 15.742], [-4.332, 8.505, 15.867], [-6.16, 5.82, 15.77], [-7.884, 3.204, 15.67], [-9.586, 0.609, 15.8], [-11.311, -2.089, 15.908], [-5.802, 11.397, 15.783], [-7.543, 8.748, 15.802], [-9.289, 6.096, 15.718], [-11.004, 3.448, 15.68], [-12.722, 0.7, 15.81], [-1.653, 1.188, 14.374], [-2.835, 4.064, 14.351], [-4.716, 1.177, 14.416], [-6.626, -1.702, 14.468], [-8.199, -4.466, 14.401], [-9.846, -7.045, 14.346], [-4.574, 6.527, 14.438], [-6.139, 3.747, 14.4], [-7.801, 1.168, 14.392], [-9.795, -1.162, 14.373], [-11.452, -3.727, 14.363], [-5.765, 9.39, 14.413], [-7.759, 7.056, 14.274], [-9.421, 4.481, 14.172], [-10.998, 1.728, 14.241], [-12.861, -1.154, 14.403], [-3.322, -1.387, 14.389], [-4.875, -4.162, 14.32], [-6.76, -7.038, 14.26], [-12.743, 4.193, 14.328], [-4.134, 11.985, 14.421], [-1.638, -0.82, 13.026], [-3.11, 2.086, 12.944], [-4.857, -0.644, 12.975], [-6.591, -3.368, 12.942], [-8.345, -6.071, 12.826], [-10.119, -8.764, 12.869], [-4.543, 4.837, 12.941], [-6.265, 2.101, 12.884], [-8.028, -0.565, 12.935], [-9.766, -3.155, 13.01], [-1.316, 4.784, 12.958], [-5.967, 7.69, 12.904], [-7.684, 5.059, 12.907], [-9.427, 2.386, 12.873], [-11.24, -0.289, 12.908], [-2.819, 7.589, 12.958], [-3.322, -3.443, 12.974], [-9.187, 7.995, 12.842], [-10.981, 5.243, 12.796], [-12.728, 2.466, 12.868], [-4.251, 10.341, 12.897], [0.0, 0.0, 9.945], [-1.454, 2.854, 9.945], [-3.198, 0.168, 9.945], [-4.943, -2.518, 9.945], [-6.688, -5.204, 9.945], [-8.432, -7.89, 9.945], [-2.908, 5.708, 9.945], [-4.652, 3.022, 9.945], [-6.397, 0.336, 9.945], [-8.141, -2.35, 9.945], [-9.886, -5.036, 9.945], [-4.361, 8.561, 9.945], [-6.106, 5.875, 9.945], [-7.85, 3.19, 9.945], [-9.595, 0.504, 9.945], [-11.34, -2.182, 9.945], [-5.815, 11.415, 9.945], [-7.56, 8.729, 9.945], [-9.304, 6.043, 9.945], [-11.049, 3.357, 9.945], [-12.793, 0.672, 9.945], [-1.551, 1.007, 8.509], [-3.004, 3.861, 8.509], [-4.749, 1.175, 8.509], [-6.494, -1.511, 8.509], [-8.238, -4.197, 8.509], [-9.983, -6.883, 8.509], [-4.458, 6.715, 8.509], [-6.203, 4.029, 8.509], [-7.947, 1.343, 8.509], [-9.692, -1.343, 8.509], [-11.436, -4.029, 8.509], [-5.912, 9.569, 8.509], [-7.657, 6.883, 8.509], [-9.401, 4.197, 8.509], [-11.146, 1.511, 8.509], [-12.89, -1.175, 8.509], [-3.295, -1.679, 8.509], [-5.04, -4.365, 8.509], [-6.784, -7.05, 8.509], [-12.6, 4.365, 8.509], [-4.168, 12.254, 8.509], [-1.648, -0.839, 7.06], [-3.101, 2.014, 7.06], [-4.846, -0.672, 7.06], [-6.59, -3.357, 7.06], [-8.335, -6.043, 7.06], [-10.08, -8.729, 7.06], [-4.555, 4.868, 7.06], [-6.3, 2.182, 7.06], [-8.044, -0.504, 7.06], [-9.789, -3.19, 7.06], [-1.357, 4.7, 7.06], [-6.009, 7.722, 7.06], [-7.754, 5.036, 7.06], [-9.498, 2.35, 7.06], [-11.243, -0.336, 7.06], [-2.811, 7.554, 7.06], [-3.392, -3.525, 7.06], [-9.207, 7.89, 7.06], [-10.952, 5.204, 7.06], [-12.696, 2.518, 7.06], [-4.264, 10.408, 7.06]]}}], "notes_on_the_results": {"notes": ["in the first cell, the contact's top layer has distorted, by up to 0.08 Å, as in a charge density wave that fits this cell or by the sheet's pull, while the slab's bottom was held flat, so the barriers and the step in the vacuum level include any change that this makes in the contact", "in the second cell, the contact's top layer has distorted, by up to 0.33 Å, as in a charge density wave that fits this cell or by the sheet's pull, while the slab's bottom was held flat, so the barriers and the step in the vacuum level include any change that this makes in the contact"]}, "run_times": ["starting structure from the learned potential PET-MAD, 2 runs (86 to 152 atoms): 35 to 37 s each on 16 vCPUs (Intel Xeon).", "r²SCAN+rVV10 relaxation in our DFT code (86 atoms): 279 s on 16 vCPUs (AMD EPYC).", "r²SCAN+rVV10 single point in our DFT code, 2 runs (86 to 152 atoms): 81 to 166 s each on 60 vCPUs (AMD EPYC).", "r²SCAN+rVV10 single points on the whole and its two parts in our DFT code (86 atoms): 77 s on 16 vCPUs (AMD EPYC).", "r²SCAN+rVV10 relaxation in our DFT code (152 atoms): 3,122 s on 60 vCPUs (AMD EPYC).", "r²SCAN+rVV10 single points on the whole and its two parts in our DFT code (152 atoms): 209 s on 60 vCPUs (AMD EPYC)."]}